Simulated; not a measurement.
{"step": "Rh(acac)3* → Rh(acac)2* + acac*", "covered_by": "Si*, 8 in the cell, or 4.5 a nm²", "abbreviations": {"acac": "acetylacetonate, C5H7O2"}, "face": "Rh(211)", "about": "Part of a network of reactions for the thermal atomic layer deposition of Rh on itself. The slab was cut from the crystal at rev-vdW-DF2's lattice (a = 3.811 Å), and is 8.4 Å thick, with its lowest 50% of atoms held. It has (111) terraces three atoms wide, between (100) steps. In rev-vdW-DF2's tests of this slab with Cl, CO and an adatom, a finer k-mesh than the energies' moved an energy of adsorption by up to 0.02 eV (1.3%), a wider cell (where the site was the same) by 0.006 eV (0.4%), and more held layers by 0.03 eV (1.7%), where the percentages are of those energies' mean size. The clean slab has no moment in rev-vdW-DF2, but r²SCAN+rVV10 has a magnetic state that is 2 meV an atom lower, which isn't used.", "method": "Plane-wave PAW DFT in our DFT code. rev-vdW-DF2 made the structures and vibrations, from starts that learned potentials proposed, and r²SCAN+rVV10, optB88-vdW and RPBE are single points on those structures. optB88-vdW is close kin to rev-vdW-DF2, so their agreement shows little. RPBE has no dispersion, so it binds large fragments too weakly, to the slab and to each other. A star marks what is adsorbed. Energies are electronic, with no zero-point energy unless they say so. PET-MAD ran with D3 dispersion. The slab is Rh120, with its lowest 60 atoms held, in a cell of 1.78 nm² by 30 Å, with a dipole correction. Its k-mesh is 2×2 shifted for structures and 2×2 shifted for energies, which are extrapolated from a Gaussian smearing of 0.2 eV. Each energy had a search for lower electronic states. rev-vdW-DF2's also tested for a magnet, and the other methods have spin only where it found one. In a bond or a structure the slab's atoms are marked (s) and the layer's (l), and z is from the slab's highest atom under the layer alone. Atoms count as bonded within 1.22 times the sum of their covalent radii plus 0.1 Å, and hollows of different stacking aren't told apart. Wavenumbers are with the slab held still, so by the reduced mass the stretch of a bond to one of its atoms is too low, by up to about half where that atom is much the lighter. The layer is held still too, so the stretch of a heavy atom's bond to one of its light atoms can be several times too low. The layer serves as the surface. Its atoms stay near their places in the lowest arrangement found in which all touch the slab, and none of the slab's moves by over about 1.8 Å. Each energy is taken against that layer alone. Whatever the equation names is added to the whole layer. Whether such a layer would form, or last at a process's temperature, isn't tested here. Each reactant and product is at its lowest found, in a cell of its own with the whole layer. But Rh(acac)3* was sought by landing the free molecule, so a lower form may lie behind a barrier. A path may pass through such a form, and the values still count from the given one.", "the_layer_alone_in_rev-vdW-DF2": {"copies_by_their_bonds": {"Si to 5 Rh": 8}, "contacts_of_bonding_length_between_copies": {"Si–Si": 6}}, "search": "The learned potential PET-MAD began 32 scans, and refined the lowest. DFT tried 1 of its lowest paths, and a lower one may exist. Moves between sites are taken to be faster than the step.", "known_errors": ["Against 15 barriers of small molecules on Ru, Rh, Ir and NiAl, derived from measurements (three are those of functionals that match molecular beams, one of them RPBE), the mean absolute error was 0.41 eV (46% of the mean size) in rev-vdW-DF2, 0.50 (55%) in r²SCAN+rVV10, 0.35 (39%) in optB88-vdW and 0.16 (18%) in RPBE. On average rev-vdW-DF2 put the 7 from the gas 0.56 eV (77%) too low, the 5 splittings on the surface 0.29 eV (31%) too low and the 3 recombinations 0.28 eV (22%) too high. In rev-vdW-DF2, 29 differences between them of over 0.2 eV (0.87 on average) were 58% off, and 86% had the right sign. So rev-vdW-DF2 missed our pass mark (0.2 eV and 25%, with differences under 50% off and 85% right in sign). RPBE met it. Trends between faces are barely tested. No measured case had a halogen, a precursor or a large ligand, or was on Mo or a silicide.", "In all 26 whole reactions that were checked against tabulated enthalpies (of metal halides, carbonyls and RuO₄), all four methods put the way from the gaseous precursor to the film too far uphill, by a mean 1.6 to 1.9 eV a molecule (47% to 57% of the mean size). Their spread doesn't show this error, and how it's shared among the steps is unknown.", "That check is of clean faces. Among spectators only two values were checked, water's binding among O on Ru and CO's barrier to burning among O on Rh (with 0.44 of a layer, against the measured 0.5), and the mean absolute error was 0.18 eV (20% of the mean size) in rev-vdW-DF2, 0.33 (37%) in r²SCAN+rVV10, 0.18 (21%) in optB88-vdW and 0.27 (30%) in RPBE. These are too few for a pass.", "A lower arrangement may exist. A fragment that is no step's reactant has seldom had such a start.", "Of 161 random states and tops on covered faces, a search twice as long from another seed found one lower by over 0.1 eV for 29 (18%), by 1.12 eV at most, and only a higher one for 25. It found one for 1 of the 2 that had none.", "In 14 random cases with no spin in the narrower cells, VASP's r²SCAN+rVV10 gave the saddles' heights over their two ends within 0.008 eV of this program's on average (1.0% of their mean size), and 0.04 eV at worst."], "outcome": "The top is a saddle that was converged on DFT's forces, with a negative curvature along its mode. DFT relaxations from its two sides gave the structures before and after it. Those could stop at 0.05 eV/Å, so either may be a shelf and no true minimum. It's the highest point of a path of several stages, not all of which DFT followed.", "top_above_the_reactants_eV": {"covered": {"rev-vdW-DF2": 0.43, "optB88-vdW": 0.37, "RPBE": 0.24}, "clean": {"rev-vdW-DF2": 1.03, "r²SCAN+rVV10": 0.88, "optB88-vdW": 1.08, "RPBE": 2.02}}, "top_above_the_free_molecule_eV": {"covered": {"rev-vdW-DF2": -2.4, "r²SCAN+rVV10": -3.2, "optB88-vdW": -2.48, "RPBE": 1.17, "range": "4.37 eV, 189% of their mean size (0.80 eV without RPBE)", "signs": "differ, but only by RPBE's"}, "clean": {"rev-vdW-DF2": -1.8, "r²SCAN+rVV10": -2.61, "optB88-vdW": -1.9, "RPBE": 2.05}}, "rise_of_the_top_from_the_clean_face_eV": {"rev-vdW-DF2": -0.6, "optB88-vdW": -0.58, "RPBE": -0.87, "range": "0.29 eV, 42% of their mean size (0.02 eV without RPBE)", "signs": "agree"}, "rates": {"about": "By transition-state theory, at kT/h over the highest in free energy of the top and the two sides, with no tunnelling, diffusion or count of equivalent paths. Where two fragments meet, a constant is per site, and is to be multiplied by both coverages. The adsorbate's atoms vibrate harmonically on a rigid slab, with imaginary modes and those under 50 cm⁻¹ raised to that, which understates the entropy of what is loosely bound. They leave out the layer's own vibrations and the entropy of its arrangements. The products apart have no energy here, so no rise to them is counted.", "°C": [200, 300, 400], "forward": {"rev-vdW-DF2_zero_point_change_to_the_top_eV": -0.05, "rev-vdW-DF2_prefactor_over_the_top_at_300_°C_per_s": "2.8e+13", "log10_rate_constant_per_s": {"rev-vdW-DF2": [9.3, 10.0, 10.6], "r²SCAN+rVV10": [8.1, 9.1, 9.8], "optB88-vdW": [9.9, 10.6, 11.1], "RPBE": [11.4, 11.8, 12.1], "range": [3.3, 2.7, 2.3], "range_without_RPBE": [1.8, 1.5, 1.3]}}, "from_the_gas": {"about": "Of an ideal gas that is trapped at every collision, and then either leaves or takes this step, on 15 sites a nm².", "collisions_per_site_and_s_at_10_Pa": [4000.0, 3700.0, 3400.0], "log10_chance_per_collision": {"rev-vdW-DF2": [0.0, 0.0, 0.0], "r²SCAN+rVV10": [0.0, 0.0, 0.0], "optB88-vdW": [0.0, 0.0, 0.0], "RPBE": [-20.7, -18.6, -17.1], "range": [20.7, 18.6, 17.1], "range_without_RPBE": [0.0, 0.0, 0.0]}}}, "in_rev-vdW-DF2": {"apart": {"Rh(acac)3*": "C to 1 Rh (×5); O to 1 Si (×2); O to 1 Rh"}, "along_the_path": {"before": {"eV_against_the_top_on_the_structures_mesh": -0.44, "parting_Rh1–O7_Å": 2.05, "bonded": "C to 1 Rh (×5); O to 1 Si (×2); O to 1 Rh"}, "top": {"eV_against_the_top_on_the_structures_mesh": 0.0, "parting_Rh1–O7_Å": 2.29, "bonded": "C to 1 Rh (×3); O to 1 Si (×2); C to 2 Rh"}, "after": {"eV_against_the_top_on_the_structures_mesh": -0.42, "parting_Rh1–O7_Å": 2.57, "bonded": "C to 1 Rh (×3); O to 1 Si (×2); C to 2 Rh"}}, "at_the_top": {"bonds_to_the_slab_Å": {"C6–Rh(s)": [2.13], "O7–Si(l)": [1.69], "C8–Rh(s)": [2.47, 2.48], "C10–Rh(s)": [2.14], "O15–Si(l)": [1.69], "C36–Rh(s)": [2.27]}, "own_bonds_Å": {"C2–C6": 1.51, "Rh1–O7": 2.29, "C6–O7": 1.43, "C6–C8": 1.45, "C8–C10": 1.46, "C10–C11": 1.51, "C10–O15": 1.42, "C16–C20": 1.51, "Rh1–O21": 2.0, "C20–O21": 1.28, "C20–C22": 1.41, "C22–C24": 1.4, "C24–C25": 1.51, "Rh1–O29": 1.99, "C24–O29": 1.29, "C30–C34": 1.5, "Rh1–O35": 2.03, "C34–O35": 1.27, "C34–C36": 1.45, "C36–C38": 1.45, "C38–C39": 1.51, "Rh1–O43": 2.12, "C38–O43": 1.26}, "bader_charge_e": -1.53, "bader_charges_e": {"Rh1": 1.11, "C2": 0.02, "C6": 0.4, "O7": -1.29, "C8": -0.12, "C10": 0.42, "C11": 0.02, "O15": -1.31, "C16": 0.02, "C20": 0.74, "O21": -1.04, "C22": -0.05, "C24": 0.72, "C25": 0.02, "O29": -1.06, "C30": -0.0, "C34": 0.77, "O35": -1.08, "C36": -0.13, "C38": 0.82, "C39": 0.01, "O43": -1.06}, "work_function_eV": {"the_layer_alone": 5.2, "with_it": 4.13}, "moment_of_the_cell_μB": 0.91, "wavenumbers_cm-1": "89i 35 39 52 58 60 80 91 91 98 108 112 117 142 147 160 170 175 181 183 191 210 217 230 235 241 251 257 260 267 269 282 287 312 356 374 393 396 426 430 451 458 468 502 532 575 605 609 628 634 646 650 671 678 770 771 809 817 879 902 911 926 927 937 970 978 989 995 997 1000 1001 1003 1011 1015 1017 1019 1119 1165 1176 1182 1186 1211 1257 1328 1334 1336 1336 1347 1348 1349 1373 1378 1387 1392 1395 1400 1406 1413 1416 1418 1420 1422 1427 1443 1462 1500 1506 1515 2784 2844 2864 2912 2913 2930 2943 2950 2952 2973 2974 2980 3002 3003 3010 3012 3025 3032 3047 3050 3107", "structure_Å": "Rh1 0.00 0.00 3.46; C2 2.76 2.58 2.29; H3 2.18 3.46 1.97; H4 3.84 2.81 2.17; H5 2.57 2.40 3.36; C6 2.35 1.36 1.50; O7 0.97 1.12 1.72; C8 3.24 0.21 1.48; H9 4.26 0.44 1.88; C10 2.92 -1.21 1.54; C11 3.84 -2.06 2.39; H12 3.60 -1.89 3.45; H13 4.90 -1.81 2.22; H14 3.69 -3.13 2.17; O15 1.57 -1.57 1.80; C16 0.12 -3.58 5.79; H17 0.16 -4.28 4.94; H18 -0.92 -3.57 6.15; H19 0.79 -3.94 6.58; C20 0.50 -2.20 5.30; O21 -0.35 -1.68 4.49; C22 1.70 -1.61 5.72; H23 2.29 -2.16 6.46; C24 2.24 -0.40 5.26; C25 3.53 0.11 5.84; H26 3.33 1.01 6.45; H27 4.03 -0.63 6.48; H28 4.21 0.41 5.03; O29 1.75 0.35 4.35; C30 -4.15 -0.21 2.46; H31 -4.83 0.30 1.77; H32 -4.12 -1.29 2.24; H33 -4.54 -0.08 3.48; C34 -2.76 0.36 2.44; O35 -1.83 -0.46 2.71; C36 -2.60 1.79 2.27; H37 -3.55 2.33 2.17; C38 -1.62 2.52 3.07; C39 -1.86 3.98 3.31; H40 -2.55 4.42 2.56; H41 -0.91 4.53 3.30; H42 -2.31 4.10 4.31; O43 -0.64 2.01 3.67; Rh(s) 2.68 1.43 -0.60; Si(l) 0.09 0.98 0.28; Rh(s) 5.17 0.48 -0.05; Rh(s) 3.21 -1.30 -0.58; Si(l) 0.69 -1.81 0.38; Rh(s) -2.05 1.82 0.07"}}, "notes": ["Rh(acac)3* is taken as it lands from the gas, with no full bond from its Rh to the slab. A form with one may be much lower, and may be the one in which it lands on another face.", "On the clean face, the reactants are still whole on both sides of the saddle, so it only changes how they're bound.", "In RPBE the reactant lies above the free molecule at this structure, so barriers and rates from that state mean little there."], "doubts": ["Some of these results are doubtful; see the notes after them."], "notes_on_the_results": {"doubts": ["The top has a moment, but r²SCAN+rVV10 would make the whole slab a magnet. So that method ran without spin, and its energy includes rev-vdW-DF2's change with spin, of -0.11 eV."]}, "run_times": ["a search for a fragment's layers with the learned potential PET-MAD (162 atoms): 6,352 s on 16 vCPUs (Intel Xeon).", "anneals by molecular dynamics, and relaxations with a learned potential, and not DFT (128 atoms): 90 s on one shared H100.", "relaxations with a learned potential, and not DFT (128 atoms): 1 s on one shared H100.", "rev-vdW-DF2 relaxation of a slab in our DFT code, 4 runs (128 atoms): 144 to 336 s each on 16 vCPUs (AMD EPYC, Intel Xeon).", "rev-vdW-DF2 single point on a slab in our DFT code, with a search for lower electronic states, 5 runs (128 to 171 atoms): 99 to 1,114 s each on 16 vCPUs (AMD EPYC, Intel Xeon).", "a search for a fragment's poses with the learned potential PET-MAD (171 atoms): 4,000 s on 16 vCPUs (AMD EPYC).", "a search for a step's saddles with the learned potential PET-MAD (171 atoms): 3,338 s on 16 vCPUs (AMD EPYC).", "rev-vdW-DF2 search for a saddle and its ends in our DFT code, with the learned potential PET-MAD choosing the steps (171 atoms): 33,581 s on 16 vCPUs (Intel Xeon).", "r²SCAN+rVV10 single point on a slab in our DFT code, with a search for lower electronic states, 2 runs (128 to 171 atoms): 310 to 826 s each on 16 vCPUs (AMD EPYC, Intel Xeon).", "optB88-vdW single point on a slab in our DFT code, with a search for lower electronic states, 2 runs (128 to 171 atoms): 175 to 705 s each on 16 vCPUs (Intel Xeon).", "RPBE single point on a slab in our DFT code, with a search for lower electronic states, 2 runs (128 to 171 atoms): 133 to 768 s each on 16 vCPUs (Intel Xeon).", "rev-vdW-DF2 force constants of an adsorbate by finite differences in our DFT code, 8 runs (171 atoms): 3,416 to 6,795 s each on 16 vCPUs (AMD EPYC, Intel Xeon)."]}